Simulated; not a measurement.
{"formula": "Y4PtGa12", "space_group": "Im-3m", "property": "plasma frequency and Fermi velocity", "method": {"name": "r²SCAN", "program": "The DFT code and BoltzTraP2 26.3.1", "known_error": "In our tests on 28 metals, its plasma frequencies missed the measured ones by 13% in the median and were mostly too high, most of all in the magnets Fe and FeSn, at 1.7 and 2.6 times the measured."}, "notes": ["BoltzTraP2 interpolated the bands from 1140 irreducible k-points. The sums over the Fermi surface are at 300 K, without spin–orbit coupling. The plasma frequency is Drude's, unscreened. All electrons are taken to have one mean free path λ, which isn't calculated. Correlations that make electrons heavier are left out."], "values": {"plasma_frequency_eV": 3.51, "rms_fermi_velocity_1e5_m_per_s": 6.33, "resistivity_times_mean_free_path_1e-16_ohm_m2": 27.6}, "structure": {"cell": {"a": 8.573}, "sites": [["Y", "8c", 0.25, 0.25, 0.25], ["Pt", "2a", 0, 0, 0], ["Ga", "12d", 0.25, 0, 0.5], ["Ga", "12e", 0.2982, 0, 0]], "relaxed_in": "r²SCAN", "starting_structure": "a calculated one from the Materials Project"}, "ground_state": {"method": "r²SCAN", "program": "dft", "energy_above_hull_meV_per_atom": 0, "magnetic_order": "none"}, "run_times": {"this_property": ["r²SCAN single point with band energies (17 atoms, 6×6×6 k-mesh, bands at 20 k-points): 19 s on 4 vCPUs (AMD EPYC).", "r²SCAN single point with band energies, 10 runs (17 atoms, 6×6×6 k-mesh): from 8 s (bands at 35 k-points) to 54 s (bands at 1,140 k-points) on 16 vCPUs (AMD EPYC), summing to 4.4 min.", "BoltzTraP2, band interpolation and Boltzmann transport, 6 runs (17 atoms, 6 bands): from 6 s (20 irreducible k-points) to 22 s (1,140 irreducible k-points) on 4 vCPUs (AMD EPYC), summing to 58 s.", "Together these used 75 vCPU-minutes."]}}